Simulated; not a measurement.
{"formula": "Cs6AuBr2Cl3", "space_group": "C2/m", "property": "refractive index and optical absorption", "method": {"name": "r²SCAN+rVV10 by independent particles, moved to HSE06's gap, without excitons, local fields, phonons or spin–orbit coupling", "program": "dft", "known_error": "In our tests on 54 crystals with direct gaps over 1.2 eV, it missed the refractive index measured below the gap by 3% on average, while Abbe numbers were about a quarter too high, and absorption near the edge was often only half the measured."}, "notes": ["If p, d or f levels of Au form a band edge, spin–orbit coupling mixes them, which can shrink the spread between polarisations.", "The onsets rest on HSE06's gap, which is too narrow in such halides, and leave out excitons, which lower a real edge and so take back part of that error. In our tests on five, that gap lay from 1.5 eV under the measured edge of absorption to 0.3 above it.", "Coordinates of k are in the reciprocal axes of the conventional cell.", "The remaining notes are on the crystal's structure and ground state.", "In our tests on compounds of Rh, Ir, Pd, Pt or Au with oxygen or a halogen, the gap in r²SCAN+rVV10 was typically 30 to 50% narrower than HSE06's, which may itself be too wide."], "caution": "Some of these results are doubtful; see the notes after them.", "values": {"refractive_index_at_long_wavelengths": 1.7, "electronic_permittivity": 2.89, "refractive_index_at_589_nm": 1.75, "birefringence_at_long_wavelengths": 0.002, "birefringence_at_589_nm": 0.005, "abbe_number": 21, "onset_of_direct_absorption_at_1_per_μm_eV": 4.12, "onset_above_band_gap_eV": 0.11, "onset_of_direct_absorption_at_10_per_μm_eV": 4.12, "direct_absorption_at_589_nm_per_μm": 0, "efficiency_of_an_ideal_solar_cell_0.5_μm_thick_by_direct_absorption_percent": 0.0}, "structure": {"cell": {"a": 21.761, "b": 4.981, "c": 10.002, "beta": 103.37}, "sites": [["Cs", "4i", 0.164, 0, 0.5901], ["Cs", "4i", 0.1689, 0, 0.0757], ["Cs", "4i", 0.497, 0, 0.2562], ["Au", "2a", 0, 0, 0], ["Br", "4i", 0.3337, 0, 0.6673], ["Cl", "2c", 0, 0, 0.5], ["Cl", "4i", 0.3331, 0, 0.1668]], "relaxed_in": "r²SCAN+rVV10", "starting_structure": "a calculated one from the Alexandria database"}, "ground_state": {"method": "r²SCAN+rVV10", "program": "dft", "energy_above_hull_meV_per_atom": 54, "magnetic_order": "none"}, "notes_on_the_results": {"notes": ["Every transition is moved up by 0.32 eV, which makes the least direct gap 4.12 eV, as in HSE06. The band gap in HSE06 is 4.01 eV, and without phonons nothing is absorbed between the two.", "The transition across r²SCAN+rVV10's least direct gap, at the zone-boundary point k = (0.5, 0.5, −0.5), is allowed: its Kane energy 2|p|²/m is 2.04 eV, as a mean over polarisations.", "Some polarisation reaches 1 per μm at 4.12 eV, and at 4.46 eV all of them do, a spread of 0.34 eV. The first polarisation lies along b and the last nearly perpendicular to the bc plane, 90° apart.", "Up to 11 eV, the mean ε₂, smoothed by 0.1 eV, has peaks of 2.9 at 4.8 eV, 1.7 at 5.7 eV, 2.1 at 7.4 eV and 2.6 at 9.0 eV.", "Spin–orbit coupling, which is left out, narrows the least direct gap by 0.06 eV, and may move the onsets by as much."]}, "run_times": {"this_property": ["HSE06 single point with band energies (12 atoms, 15 k-points, bands at 6 k-points): 24 s on 16 vCPUs (Intel Xeon).", "r²SCAN+rVV10 single point with independent-particle optics (12 atoms, 36 k-points, 141 bands, k·p interpolation between the k-points): 2.5 min on 4 vCPUs (Intel Xeon).", "r²SCAN+rVV10 single point with independent-particle optics (12 atoms, 36 k-points, 1 k-point for the optics, 39 empty bands): 96 s on 4 vCPUs (Intel Xeon).", "Together these used 23 vCPU-minutes."]}}